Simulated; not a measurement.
{"formula": "MoCrCoIr", "space_group": "Pmmm", "property": "plasma frequency and Fermi velocity", "method": {"name": "r²SCAN", "program": "The DFT code and BoltzTraP2 26.3.1", "known_error": "In our tests on 28 metals, its plasma frequencies missed the measured ones by 13% in the median and were mostly too high, most of all in the magnets Fe and FeSn, at 1.7 and 2.6 times the measured."}, "notes": ["BoltzTraP2 interpolated the bands from 595 irreducible k-points. The sums over the Fermi surface are at 300 K, without spin–orbit coupling. The plasma frequency is Drude's, unscreened. All electrons are taken to have one mean free path λ, which isn't calculated. Correlations that make electrons heavier are left out.", "These are the figures of the magnetic order that is given, and can change much with that order.", "The remaining notes are on the crystal's structure and ground state.", "r²SCAN puts the magnetic metals Cr, Fe and Co too low in energy beside many of their compounds, so one that has been made can seem unstable, most of all where that element is among its competing phases.", "r²SCAN can give a metal moments that are too large, or that the real one lacks, and can choose the wrong order."], "values": {"plasma_frequency_eV": 5.51, "rms_fermi_velocity_1e5_m_per_s": 4.32, "resistivity_times_mean_free_path_1e-16_ohm_m2": 7.86, "lowest_plasma_frequency_eV": 4.71, "highest_plasma_frequency_eV": 5.97, "resistivity_times_mean_free_path_along_best_axis_1e-16_ohm_m2": 6.49, "resistivity_times_mean_free_path_along_worst_axis_1e-16_ohm_m2": 9.98, "spin_polarisation_of_current_percent": -15}, "structure": {"cell": {"a": 3.686, "b": 3.816, "c": 3.765}, "sites": [["Mo", "1a", 0, 0, 0], ["Cr", "1d", 0.5, 0, 0.5], ["Co", "1f", 0.5, 0.5, 0], ["Ir", "1g", 0, 0.5, 0.5]], "relaxed_in": "r²SCAN", "starting_structure": "a calculated one from the Alexandria database"}, "ground_state": {"method": "r²SCAN", "program": "dft", "energy_above_hull_meV_per_atom": 151, "magnetic_order": "ferrimagnetic"}, "notes_on_the_results": {"notes": ["The plasma frequency is 5.97 eV along c, 5.76 along b and 4.71 along a, with a root mean square of 5.51.", "The resistivity times λ is 6.49 × 10⁻¹⁶ Ω m² along c, 7.86 along b and 9.98 along a, with a harmonic mean of 7.86.", "The mean plasma frequency is 3.59 eV for the majority spin and 4.18 eV for the minority spin, which add in squares. In these sums the two spins have 0.43 and 0.40 states per eV and atom, with root-mean-square velocities of 3.92 and 4.72 × 10⁵ m/s. With one relaxation time, the current's spin polarisation is 15%, in favour of the minority spin."]}, "run_times": {"this_property": ["r²SCAN single point with band energies, 3 runs (4 atoms, 4,050 k-points, spin-polarised): from 10 s (bands at 225 k-points) to 38 s (bands at 320 k-points) on 16 vCPUs, summing to 69 s.", "BoltzTraP2, band interpolation and Boltzmann transport, 2 runs (4 atoms, 13 bands): 14 s (225 irreducible k-points) and 14 s (595 irreducible k-points) on 4 vCPUs (AMD EPYC).", "Together these used 20 vCPU-minutes."]}}